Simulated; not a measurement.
{"formula": "ZnAlON", "space_group": "Pmc2_1", "property": "infrared spectrum", "method": {"name": "r²SCAN, from the harmonic vibrations at Γ and the Born charges", "program": "dft", "known_error": "In our tests of r²SCAN on 200 measured infrared and Raman lines of 41 crystals, half of the frequencies were within 1.6% and nine in ten within 7%, soft ones worst, but no intensity was compared with a measurement."}, "notes": ["By symmetry, the optical modes are 4A2, seen in Raman spectra alone; and 7A1 + 3B1 + 7B2, seen in both Raman and infrared spectra.", "Only a few kinds of bond are examined in naming a mode's motion, so it may also stretch others.", "The lines are at their harmonic, transverse frequencies. Stability away from Γ wasn't calculated. Intensities are areas, averaged over directions and for a mole of the formula as it's written. A relative one has the largest as 100, and is null where symmetry forbids the line. Brackets give the direction of the field that is absorbed. Only the main shares of the kinetic energy are given.", "The remaining notes are on the crystal's structure and ground state.", "The gap of an oxide of Zn, Cd, In or tetravalent Sn in r²SCAN is often half the real one."], "structure": {"cell": {"a": 3.161, "b": 5.446, "c": 5.157}, "sites": [["Zn", "2a", 0, 0.1806, 0], ["Al", "2b", 0.5, 0.3437, 0.4848], ["O", "2a", 0, 0.1888, 0.5871], ["N", "2b", 0.5, 0.347, 0.1282]], "relaxed_in": "r²SCAN", "starting_structure": "a calculated one from the Open Quantum Materials Database"}, "values": {"infrared_active_lines": 17, "strongest_line_cm-1": 541, "its_intensity_km_per_mol": 848, "total_intensity_km_per_mol": 2998, "highest_polar_longitudinal_frequency_cm-1": 880, "lines": [{"frequency_cm-1": 121, "symmetry": "A2", "relative_intensity": null, "raman_active": true, "kinetic_energy": "Zn 87%"}, {"frequency_cm-1": 127, "symmetry": "A1 (∥ c)", "relative_intensity": 0, "raman_active": true, "kinetic_energy": "Zn 78%"}, {"frequency_cm-1": 151, "symmetry": "B2 (∥ b)", "relative_intensity": 0, "raman_active": true, "kinetic_energy": "Zn 91%"}, {"frequency_cm-1": 202, "symmetry": "A2", "relative_intensity": null, "raman_active": true, "kinetic_energy": "Al 68%, O 32%"}, {"frequency_cm-1": 212, "symmetry": "A1 (∥ c)", "relative_intensity": 13, "raman_active": true, "kinetic_energy": "Zn 43%, Al 25%, O 19%"}, {"frequency_cm-1": 225, "symmetry": "B1 (∥ a)", "relative_intensity": 0, "raman_active": true, "kinetic_energy": "Al 43%, Zn 36%, O 20%"}, {"frequency_cm-1": 296, "symmetry": "B2 (∥ b)", "relative_intensity": 11, "raman_active": true, "kinetic_energy": "Zn 40%, Al 28%, O 19%"}, {"frequency_cm-1": 353, "symmetry": "A1 (∥ c)", "relative_intensity": 0, "raman_active": true, "kinetic_energy": "O 40%, Al 29%, Zn 24%"}, {"frequency_cm-1": 353, "symmetry": "B2 (∥ b)", "relative_intensity": 7, "raman_active": true, "kinetic_energy": "O 66%"}, {"frequency_cm-1": 423, "symmetry": "A1 (∥ c)", "relative_intensity": 32, "raman_active": true, "kinetic_energy": "O 65%, Al 29%"}, {"frequency_cm-1": 492, "symmetry": "B2 (∥ b)", "relative_intensity": 18, "raman_active": true, "kinetic_energy": "O 48%, Al 40%"}, {"frequency_cm-1": 526, "symmetry": "B2 (∥ b)", "relative_intensity": 29, "raman_active": true, "kinetic_energy": "O 48%, Al 47%"}, {"frequency_cm-1": 541, "symmetry": "B1 (∥ a)", "relative_intensity": 100, "raman_active": true, "kinetic_energy": "O 53%, Al 34%", "motion": "stretches Al–O"}, {"frequency_cm-1": 546, "symmetry": "A2", "relative_intensity": null, "raman_active": true, "kinetic_energy": "O 68%, Al 32%", "motion": "stretches Al–O"}, {"frequency_cm-1": 550, "symmetry": "A1 (∥ c)", "relative_intensity": 16, "raman_active": true, "kinetic_energy": "Al 54%, O 44%", "motion": "stretches Al–O"}, {"frequency_cm-1": 573, "symmetry": "A2", "relative_intensity": null, "raman_active": true, "kinetic_energy": "N 87%"}, {"frequency_cm-1": 602, "symmetry": "B1 (∥ a)", "relative_intensity": 14, "raman_active": true, "kinetic_energy": "N 77%"}, {"frequency_cm-1": 642, "symmetry": "A1 (∥ c)", "relative_intensity": 17, "raman_active": true, "kinetic_energy": "N 82%"}, {"frequency_cm-1": 715, "symmetry": "B2 (∥ b)", "relative_intensity": 31, "raman_active": true, "kinetic_energy": "N 67%, Al 31%", "motion": "stretches Al–N"}, {"frequency_cm-1": 774, "symmetry": "B2 (∥ b)", "relative_intensity": 17, "raman_active": true, "kinetic_energy": "N 85%", "motion": "stretches Al–N"}, {"frequency_cm-1": 778, "symmetry": "A1 (∥ c)", "relative_intensity": 48, "raman_active": true, "kinetic_energy": "N 73%, Al 26%", "motion": "stretches Al–N"}]}, "ground_state": {"method": "r²SCAN", "program": "dft", "energy_above_hull_meV_per_atom": 59, "magnetic_order": "none"}, "notes_on_the_results": {"notes": ["The Born charges, as means over directions and each element's atoms, are 1.94 for Zn, 2.64 for Al, −2.26 for O and −2.32 for N.", "The remaining notes are on the crystal's structure and ground state.", "The crystal lies 59 meV per atom above another structure of this formula, one from OQMD in space group Pmc2_1 too but with its atoms arranged differently."]}, "run_times": {"this_property": ["r²SCAN DFPT Γ-point phonons, permittivity and Born charges with their ground state (8 atoms, 168 k-points, further k-points of its own for the field's response): 21 s on 16 vCPUs (AMD EPYC)."]}}